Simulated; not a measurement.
{"formula": "MnGeSe3", "space_group": "P2_1/m", "property": "Bader charges", "method": {"name": "r²SCAN+rVV10, with Bader's analysis of the density", "program": "our DFT code", "known_error": "In our tests on over 100 crystals, our DFT code's and VASP's mean charges of an element differed by 0.01 e in the median, and by about 0.3 e at most, in perchlorates, where our DFT code's match a calculation with all the electrons."}, "notes": ["Sites are numbered by element in the order of the structure's list, and are given only where an element's atoms differ by 0.05 e or more.", "A Bader charge is not an oxidation state: in a salt it's usually smaller, and in an alloy it also counts how the atoms share the space.", "Our own script averages the atoms' charges, and gives any maximum of the density on a bond between two like atoms of a non-metal or metalloid to those atoms.", "Electrons between the atoms, as in an electride, count as an atom's unless the density has a maximum there.", "The remaining notes are on the crystal's structure and ground state.", "Without a U, r²SCAN+rVV10 can turn an insulating sulfide or selenide with moments into a metal, as r²SCAN did GaV₄S₈ in our tests, though most such metals had no gap in HSE06 either.", "r²SCAN+rVV10 can give a metal moments that are too large, or that the real one lacks, and can choose the wrong order."], "structure": {"cell": {"a": 6.471, "b": 3.654, "c": 9.207, "beta": 89.86}, "sites": [["Mn", "2e", 0.0768, 0.25, 0.3262], ["Ge", "2e", 0.425, 0.25, 0.6979], ["Se", "2e", 0.0823, 0.25, 0.825], ["Se", "2e", 0.3978, 0.25, 0.1648], ["Se", "2e", 0.7719, 0.25, 0.5097]], "relaxed_in": "r²SCAN+rVV10", "starting_structure": "a calculated one from the Alexandria database"}, "values": {"mean_charges_e": {"Mn": 1.15, "Ge": 0.79, "Se": -0.65}, "charges_of_unlike_sites_e": {"Se1": -0.63, "Se2": -0.59, "Se3": -0.72}, "mean_basin_volumes_Å3": {"Mn": 10.9, "Ge": 15.9, "Se": 27.3}}, "ground_state": {"method": "r²SCAN+rVV10", "program": "our DFT code", "energy_above_hull_meV_per_atom": 63, "magnetic_order": "ferromagnetic"}, "run_times": {"this_property": ["Our DFT code, r²SCAN+rVV10 single point with Bader charges (10 atoms, 512 k-points, spin-polarised): 83 s on 16 vCPUs (AMD EPYC)."]}}